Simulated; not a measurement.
{"formula": "MnPd4", "space_group": "I4/m", "property": "magnetocrystalline anisotropy and orbital moments", "method": {"name": "r²SCAN with spin–orbit coupling, in the projected form, by second variation, summed by tetrahedra", "program": "dft", "known_error": "On 20 ferromagnetic metals in our tests, given their measured structures and orders, it had the measured easy direction for 16 and the anisotropy constant within a factor of two for 10, but another order can reverse its sign. r²SCAN has no unique form for spins that can tilt. On 60 random magnets with small cells, in the DFT code but with smearing, older PAW data and coarser k-meshes, the spin–orbit part in its multicollinear form, which we trust less, differed from the projected form's by a median of 21%, and had the other sign for 6. In the projected form, second variation came within 10% of self-consistent runs for 56 of the 58 of those that had both."}, "notes": ["The anisotropy is for 0 K, and includes the dipolar energy. We haven't tested the orbital moments against measurements.", "The remaining notes are on the crystal's structure and ground state.", "A non-collinear magnetic order, of which none was calculated, may be lower.", "r²SCAN can give a metal moments that are too large, or that the real one lacks, and can choose the wrong order."], "structure": {"cell": {"a": 6.155, "c": 3.932}, "sites": [["Mn", "2a", 0, 0, 0], ["Pd", "8h", 0.2009, 0.3987, 0]], "relaxed_in": "r²SCAN", "starting_structure": "a calculated one, made by putting other elements into a structure from the Materials Project or the Crystallography Open Database and relaxing it with the learned potential PET-OMat"}, "values": {"anisotropy_constant_MJ_per_m3": 0.18, "anisotropy_energy_meV_per_magnetic_atom": 0.085, "easy_axis": "c", "direction_is_clear_of_the_k_point_error": true, "orbital_moments_μB": {"spins along c": {"Mn": 0.018, "Pd": 0.002}, "spins along a": {"Mn": 0.017, "Pd": -0.001}}}, "ground_state": {"method": "r²SCAN", "program": "dft", "energy_above_hull_meV_per_atom": 9, "magnetic_order": "antiferromagnetic"}, "notes_on_the_results": {"notes": ["In the calculated order, spins are parallel out to 3.93 Å, and opposed in all of the Mn–Mn pairs at 4.78 Å and in none at 6.16 Å. The real crystal's pattern can be another.", "Spin–orbit coupling is added to the collinear state by second variation. In r²SCAN the spin moments within atomic spheres are Mn ±4.22 μB.", "The easy axis is c. Spins at right angles to it, along a, cost 0.085 meV per magnetic atom more, so K = 0.182 MJ/m³, to within about 0.026 from the k-points and how they are summed.", "In meV per magnetic atom, the energy along a less that along c is made of +0.043 from spin–orbit coupling in second variation with smearing, −0.014 from removing the smearing and +0.056 from the dipolar fields between the atoms (without a sample's shape). Half the change in each element's spin–orbit energy is Mn +0.019, Pd +0.049. That splits what two elements cause together equally between them, and would add up to the first part if second order were exact. Here the shares add up to +0.068, which is far from it, so they are at best a rough guide to which element causes the anisotropy.", "Orbital moments are means over a site's atoms, projected on orthogonalised (Löwdin) atomic orbitals, in second variation, and positive where parallel to the atom's spin.", "The dipolar part is summed over the spin density of the run without spin–orbit coupling. It leaves out each atom's field on itself, taking an atom to be all the points that lie nearest to it.", "In its projected form, r²SCAN sees the spin density only along the direction that is being tested, so a tilt of the spins away from that direction has no exchange field.", "By the DFT code's own check, second variation's spin–orbit part may be off even in sign, through terms of higher order in the coupling or too coarse a k-mesh.", "The finest k-mesh has 2,000 points. The directions' energies are summed on it by tetrahedra, which have no smearing but converge more slowly with the k-mesh. The density, the spin and orbital moments and the elements' shares have a Gaussian smearing of 0.1 eV. The PAW data and the cutoff, of 528 eV, are the defaults of the DFT code."]}, "run_times": {"this_property": ["r²SCAN single point (10 atoms, 250 k-points, spin-polarised): 30 s on 4 vCPUs (Intel Xeon).", "NumPy and SciPy, dipolar sum over the spin density: 7 s on 4 vCPUs (Intel Xeon).", "r²SCAN single point with force-theorem magnetic anisotropy, continued from the converged state (10 atoms, 250 k-points, 2,000-point k-mesh for the non-self-consistent bands, spin-polarised): 12 min on 4 vCPUs (Intel Xeon).", "Together these used 52 vCPU-minutes."]}}